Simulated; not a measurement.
{"formula": "ScZrW4", "space_group": "F-43m", "property": "plasma frequency and Fermi velocity", "method": {"name": "r²SCAN", "program": "The DFT code and BoltzTraP2 26.3.1", "known_error": "In our tests on 28 metals, its plasma frequencies missed the measured ones by 13% in the median and were mostly too high, most of all in the magnets Fe and FeSn, at 1.7 and 2.6 times the measured."}, "notes": ["BoltzTraP2 interpolated the bands from 165 irreducible k-points. The sums over the Fermi surface are at 300 K, without spin–orbit coupling. The plasma frequency is Drude's, unscreened. All electrons are taken to have one mean free path λ, which isn't calculated. Correlations that make electrons heavier are left out."], "structure": {"cell": {"a": 7.615}, "sites": [["Sc", "4a", 0, 0, 0], ["Zr", "4c", 0.25, 0.25, 0.25], ["W", "16e", 0.6253, 0.6253, 0.6253]], "relaxed_in": "r²SCAN", "starting_structure": "a calculated one from the Alexandria database"}, "values": {"plasma_frequency_eV": 3.98, "rms_fermi_velocity_1e5_m_per_s": 4.32, "resistivity_times_mean_free_path_1e-16_ohm_m2": 15.9}, "ground_state": {"method": "r²SCAN", "program": "dft", "energy_above_hull_meV_per_atom": 37, "magnetic_order": "none"}, "notes_on_the_results": {"notes": ["On their own k-mesh, these sums have 0.60 states per eV and atom at the Fermi level."]}, "run_times": {"this_property": ["r²SCAN single point with band energies, 5 runs (6 atoms, 432 k-points): from 8 s (bands at 35 k-points) to 38 s (bands at 320 k-points) on 4 vCPUs (AMD EPYC), summing to 1.8 min.", "BoltzTraP2, band interpolation and Boltzmann transport, 3 runs (6 atoms, 8 bands): from 11 s (165 irreducible k-points) to 13 s (35 irreducible k-points) on 4 vCPUs (Intel Xeon), summing to 36 s.", "Together these used 9.5 vCPU-minutes."]}}